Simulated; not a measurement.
{"formula": "Sc3InO", "space_group": "Pm-3m", "property": "relaxed structure and formation energy", "method": {"name": "r²SCAN", "program": "dft", "known_error": "On compounds other than oxides and halides in our tests, it missed measured formation enthalpies by 0.06 eV per atom and volumes by 1.6% on average. Its competing phases and elements may have used one too. Put on one zero, their energies agreed within 0.13 meV per atom in nine of ten, but about one magnetic run in fifty ended in another state."}, "notes": ["A learned potential took the relaxation's first steps, and DFT finished it. No distortion of lower symmetry was looked for, except any that an order of spins or orbitals brings, so the crystal may be unstable against one.", "The hull is built from a list of measured and predicted phases of these elements, in the same method. Most of those were relaxed by a learned potential and then loosely by DFT, which in a few left the potential's cell as it was.", "In our tests the cohesive energies of 22 transition metals missed by 0.4 eV per atom on average, and a compound carries its elements' errors in proportion.", "The states at the Fermi level are averaged over about 0.1 eV.", "The formation energy is relative to hcp Sc (ferromagnetic in r²SCAN, unlike the real metal; the moments lower it by about 40 meV per atom), tetragonal In and O₂ molecules.", "Our list of phases has no other structure of this formula, so none was compared."], "structure": {"cell": {"a": 4.434}, "sites": [["Sc", "3c", 0, 0.5, 0.5], ["In", "1a", 0, 0, 0], ["O", "1b", 0.5, 0.5, 0.5]], "relaxed_in": "r²SCAN", "before_relaxation": {"source": "a calculated one, made by putting other elements into a structure from the Materials Project or the Crystallography Open Database and relaxing it with the learned potential PET-OMat", "space_group": "Pm-3m", "cell": {"a": 4.457}, "sites": [["Sc", "3c", 0, 0.5, 0.5], ["In", "1a", 0, 0, 0], ["O", "1b", 0.5, 0.5, 0.5]]}}, "values": {"formation_energy_eV_per_atom": -1.612, "energy_above_hull_meV_per_atom": 0, "cohesive_energy_eV_per_atom": 5.08, "band_gap_eV": 0.0, "states_at_fermi_level_per_eV_per_atom": 0.65, "unenhanced_sommerfeld_coefficient_mJ_per_K2_per_mol_of_atoms": 1.53, "density_g_per_cm3": 5.06, "volume_Å3_per_atom": 17.43, "magnetic_order": "none", "dimensions_of_bonding": 3, "is_polar": false, "nearest_neighbours_Å": {"Sc–O": 2.22, "Sc–In": 3.14}, "neighbours": {"Sc": "2 O at 2.22 Å (180° apart), 8 Sc at 3.14 Å and 4 In at 3.14 Å", "In": "12 Sc at 3.14 Å [cuboctahedron]", "O": "6 Sc at 2.22 Å [OSc₆ octahedron]"}, "lowest_mixture_of_other_formulas": [{"formula": "Sc9In3O2", "space_group": "P-3m1", "share_of_atoms": 0.56, "formation_energy_eV_per_atom": -1.251, "structure_is_from": "Alexandria"}, {"formula": "Sc2In", "space_group": "P6_3/mmc", "share_of_atoms": 0.24, "formation_energy_eV_per_atom": -0.477, "structure_is_from": "the Materials Project"}, {"formula": "Sc2O3", "space_group": "Ia-3", "share_of_atoms": 0.2, "formation_energy_eV_per_atom": -3.857, "structure_is_from": "the Materials Project"}], "energy_above_that_mixture_meV_per_atom": -25}, "notes_on_the_results": {"notes": ["The relaxed crystal is itself among the listed phases, one from OQMD.", "No lower state came from starting with parallel or opposed spins. The first, coarse run had moments, which died in the relaxation."]}, "run_times": {"relaxation_and_ground_state": ["r²SCAN single point, 11 runs: from 3 s (5 atoms, 432 k-points, light settings) to 9 s (10 atoms, 216 k-points, spin-polarised, light settings) on 4 vCPUs (AMD EPYC), summing to 61 s.", "r²SCAN relaxation, 2 runs (5 atoms, 500 k-points, spin-polarised, 4 steps): 9 to 10 s each on 4 vCPUs (AMD EPYC).", "r²SCAN single point with band energies (5 atoms, 500 k-points, bands at 118 k-points): 8 s on 4 vCPUs (AMD EPYC).", "Together these used 5.9 vCPU-minutes."]}}